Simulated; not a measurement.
{"formula": "Hf6NbIn5", "space_group": "Cmmm", "property": "plasma frequency and Fermi velocity", "method": {"name": "r²SCAN", "program": "The DFT code and BoltzTraP2 26.3.1", "known_error": "In our tests on 28 metals, its plasma frequencies missed the measured ones by 13% in the median and were mostly too high, most of all in the magnets Fe and FeSn, at 1.7 and 2.6 times the measured."}, "notes": ["BoltzTraP2 interpolated the bands from 2568 irreducible k-points. The sums over the Fermi surface are at 300 K, without spin–orbit coupling. The plasma frequency is Drude's, unscreened. All electrons are taken to have one mean free path λ, which isn't calculated. Correlations that make electrons heavier are left out."], "structure": {"cell": {"a": 4.403, "b": 13.614, "c": 8.478}, "sites": [["Hf", "4k", 0, 0, 0.2393], ["Hf", "8n", 0, 0.3349, 0.242], ["Nb", "2b", 0.5, 0, 0], ["In", "2c", 0.5, 0, 0.5], ["In", "4i", 0, 0.1621, 0], ["In", "4j", 0, 0.1678, 0.5]], "relaxed_in": "r²SCAN", "starting_structure": "a calculated one from the Alexandria database"}, "values": {"plasma_frequency_eV": 2.62, "rms_fermi_velocity_1e5_m_per_s": 3.21, "resistivity_times_mean_free_path_1e-16_ohm_m2": 24.5, "lowest_plasma_frequency_eV": 2.55, "highest_plasma_frequency_eV": 2.66, "resistivity_times_mean_free_path_along_best_axis_1e-16_ohm_m2": 24.2, "resistivity_times_mean_free_path_along_worst_axis_1e-16_ohm_m2": 24.8}, "ground_state": {"method": "r²SCAN", "program": "dft", "energy_above_hull_meV_per_atom": 23, "magnetic_order": "none"}, "notes_on_the_results": {"notes": ["The plasma frequency is 2.66 eV along a, 2.65 along b and 2.55 along c, with a root mean square of 2.62. On their own k-mesh, these sums have 0.54 states per eV and atom at the Fermi level.", "The resistivity times λ is 24.2 × 10⁻¹⁶ Ω m² along b, 24.5 along a and 24.8 along c, with a harmonic mean of 24.5."]}, "run_times": {"this_property": ["r²SCAN single point with band energies, 10 runs (12 atoms, 162 k-points): from 18 s (bands at 66 k-points) to 98 s (bands at 1,284 k-points) on 16 vCPUs, summing to 6.2 min.", "BoltzTraP2, band interpolation and Boltzmann transport, 5 runs (12 atoms, 8 bands): from 3 s (66 irreducible k-points) to 59 s (2,568 irreducible k-points) on 4 vCPUs (AMD EPYC), summing to 79 s.", "Together these used 1.7 vCPU-hours."]}}